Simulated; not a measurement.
{"formula": "C8H6Br2HgN4", "space_group": "P2_1/c", "property": "effective masses", "method": {"name": "r²SCAN+rVV10 without spin–orbit coupling or phonons, as the bare bands' conductivity masses, averaged over each edge's carriers at 300 K", "program": "The DFT code and BoltzTraP2 26.3.1"}, "notes": ["A carrier's mass is the harmonic mean over directions.", "The distance to the next band is the least at one k-point, among the states within 0.1 eV of the edge.", "Spin–orbit coupling on its heavy atoms can change the masses markedly.", "Values are capped at 50 mₑ. A heavier mass is only rough, and the interpolation's noise can make it far too light.", "Coordinates of k are in the reciprocal axes of the conventional cell.", "The remaining notes are on the crystal's structure and ground state.", "The gap in r²SCAN+rVV10 is typically 20 to 30% too narrow, by our tests."], "caution": "Some of these results are doubtful; see the notes after them.", "structure": {"cell": {"a": 10.716, "b": 3.947, "c": 12.744, "beta": 93.95}, "sites": [["Hg", "2a", 0, 0, 0], ["C", "4e", 0.2466, 0.2096, 0.3494], ["C", "4e", 0.3239, 0.0001, 0.9944], ["C", "4e", 0.3682, 0.1531, 0.3212], ["C", "4e", 0.4457, 0.0623, 0.967], ["N", "4e", 0.2255, 0.1133, 0.9354], ["N", "4e", 0.4674, 0.2341, 0.8793], ["H", "4e", 0.166, 0.1108, 0.3031], ["H", "4e", 0.3057, 0.6453, 0.5639], ["H", "4e", 0.3858, 0.0124, 0.2504], ["Br", "4e", 0.0906, 0.5978, 0.1413]], "relaxed_in": "r²SCAN+rVV10", "starting_structure": "a measured one from the Crystallography Open Database"}, "values": {"electron_mass_mₑ": 3.4, "electron_masses_by_direction_mₑ": {"along b": 1.6, "along [101]": 4.5, "at 10° from [10−1]": "over 50"}, "electron_density_of_states_mass_mₑ": 6.6, "effective_density_of_conduction_states_at_300_K_per_cm3": 4.2e+20, "conduction_bottom_at": "zone-boundary point k = (0.5, 0, 0)", "distance_to_the_next_conduction_band_eV": 0.0, "hole_mass_mₑ": 1.5, "hole_masses_by_direction_mₑ": {"at 6° from a": 0.8, "at 6° from the normal to the ab plane": 2.2, "along b": 2.8}, "hole_density_of_states_mass_mₑ": 1.5, "effective_density_of_valence_states_at_300_K_per_cm3": 4.8e+19, "valence_top_at": "Γ", "distance_to_the_next_valence_band_eV": 0.02}, "ground_state": {"method": "r²SCAN+rVV10", "program": "dft", "energy_above_hull_meV_per_atom": 273, "magnetic_order": "none"}, "notes_on_the_results": {"notes": ["Electrons, whose edge lies at the zone-boundary point k = (0.5, 0, 0): 1.55 mₑ along b, 4.53 along [101] and 140 at 10° from [10−1], with a harmonic mean of 3.43. Their density-of-states mass, with all bands and valleys, is 6.59 mₑ. Two bands meet at the edge.", "The remaining notes are on the crystal's structure and ground state.", "Its volume ends 5% smaller than in the measured structure from which it began. The calculation leaves out thermal and zero-point expansion."], "on_the_method": {"known_error": "We have no test on bands as narrow as its electrons', whose masses depend strongly on the functional, and whose real carriers often hop as small polarons, while in our tests the holes' masses of nine semiconductors were 13% off HSE06's."}}, "run_times": {"this_property": ["r²SCAN+rVV10 single point with band energies, 7 runs (42 atoms, 20 k-points): from 9 s (bands at 1 k-point) to 49 s (bands at 320 k-points) on 16 vCPUs (AMD EPYC), summing to 3.2 min.", "BoltzTraP2, band interpolation and Boltzmann transport (42 atoms, 7 bands, 512 irreducible k-points): 15 s on 4 vCPUs (Intel Xeon).", "Together these used 53 vCPU-minutes."]}}